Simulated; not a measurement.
{"formula": "La2Ni4SbAs3", "space_group": "P-4m2", "property": "electric field gradients and quadrupole couplings", "method": {"name": "r²SCAN", "program": "our DFT code", "known_error": "In our tests on 74 crystals, 83 quadrupole couplings of various elements lay typically 10% from the measured ones, and within 25% four times in five, though small ones can be far off."}, "notes": ["The gradients are for atoms at rest. Vzz is the tensor's principal value of largest size. A coupling is the size of eQVzz/h, for the isotope's tabulated quadrupole moment Q (Stone, IAEA, INDC(NDS)-0833, 2021). A site's number counts its element's sites in the structure's order.", "Spin–orbit coupling is left out, which can move the gradients at and beside Sb. In our tests it moved some heavy elements' by next to nothing, and Bi's in Bi₂Se₃ by over half."], "caution": "Some of these results are doubtful; see the notes after them.", "structure": {"cell": {"a": 4.299, "c": 9.644}, "sites": [["La", "2g", 0, 0.5, 0.2343], ["Ni", "1a", 0, 0, 0], ["Ni", "1b", 0.5, 0.5, 0], ["Ni", "2g", 0, 0.5, 0.6285], ["Sb", "1c", 0.5, 0.5, 0.5], ["As", "1d", 0, 0, 0.5], ["As", "2g", 0, 0.5, 0.8766]], "relaxed_in": "r²SCAN", "starting_structure": "a calculated one from the Alexandria database"}, "values": {"sites": {"La": {"Vzz_1e21_V_per_m2": 2.45, "asymmetry": 0.7, "isotope": "139La", "quadrupole_coupling_size_MHz": 12.2, "highest_NQR_line_MHz": 2.48}, "Ni1": {"Vzz_1e21_V_per_m2": 0.68, "asymmetry": 0.0, "isotope": "61Ni", "quadrupole_coupling_size_MHz": 2.67, "highest_NQR_line_MHz": 1.33}, "Ni2": {"Vzz_1e21_V_per_m2": 0.62, "asymmetry": 0.0, "isotope": "61Ni", "quadrupole_coupling_size_MHz": 2.43, "highest_NQR_line_MHz": 1.22}, "Ni3": {"Vzz_1e21_V_per_m2": 1.27, "asymmetry": 0.87, "isotope": "61Ni", "quadrupole_coupling_size_MHz": 4.99, "highest_NQR_line_MHz": 2.79}, "Sb": {"Vzz_1e21_V_per_m2": -21.5, "asymmetry": 0.0, "isotope": "121Sb", "quadrupole_coupling_size_MHz": 282, "highest_NQR_line_MHz": 84.7}, "As1": {"Vzz_1e21_V_per_m2": -13.6, "asymmetry": 0.0, "Vzz_axis": "along c", "isotope": "75As", "quadrupole_coupling_size_MHz": 102, "highest_NQR_line_MHz": 51.0}, "As2": {"Vzz_1e21_V_per_m2": 0.95, "asymmetry": 0.08, "Vzz_axis": "along c (towards a neighbouring Ni)", "isotope": "75As", "quadrupole_coupling_size_MHz": 7.12, "highest_NQR_line_MHz": 3.56}}}, "ground_state": {"method": "r²SCAN", "program": "our DFT code", "energy_above_hull_meV_per_atom": 49, "magnetic_order": "none"}, "notes_on_the_results": {"notes": ["By Löwdin's projections, As1's p orbital along the axis of Vzz holds 1.35 electrons, and the two across it 1.15 each on average; As2's p orbital along the axis of Vzz holds 1.29 electrons, and the two across it 1.30 each on average. These counts move charge from anions to cations, so they compare only between sites with like neighbours, and to about 0.03 electron. In our tests such counts followed large changes of a gradient, but not always those of about 10%.", "The gradient at Ni1, Ni2 and Ni3 is less sure than the known error says. In our repeats of gradients over 0.3 × 10²¹ V/m² that passed our other checks, our DFT code's and VASP's sizes differed by over a quarter at 17 of 48 sites of Ni and 12 of 44 of Ir, against 4% of all others.", "At La, Ni1, Ni2, Ni3 and Sb, a coarser mesh of k-points may change the gradient by up to a quarter, or by 0.04 × 10²¹ V/m² where it is small.", "Where the asymmetry is near 1, Vzz's sign and axis say little."]}, "run_times": {"this_property": ["Our DFT code, r²SCAN single point with electric field gradients (10 atoms, 2,250 k-points): 44 s on 16 vCPUs (AMD EPYC).", "Our DFT code, r²SCAN single point with electric field gradients (10 atoms, 1,024 k-points): 93 s on 4 vCPUs (AMD EPYC).", "Our DFT code, r²SCAN single point (10 atoms, 486 k-points): 73 s on 4 vCPUs (AMD EPYC).", "Together these used 23 vCPU-minutes."]}}